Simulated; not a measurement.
{"formula": "V2O5", "space_group": "Pmmn", "property": "electric field gradients and quadrupole couplings", "method": {"name": "r²SCAN+rVV10", "program": "dft", "known_error": "In our tests on 74 crystals, 83 quadrupole couplings of various elements lay typically 10% from the measured ones, and within 25% four times in five, though small ones can be far off."}, "notes": ["The gradients are for atoms at rest. Vzz is the tensor's principal value of largest size. A coupling is the size of eQVzz/h, for the isotope's tabulated quadrupole moment Q (Stone, IAEA, INDC(NDS)-0833, 2021). A site's number counts its element's sites in the structure's order.", "The remaining notes are on the crystal's structure and ground state.", "A real form can lie above another if it is made at high pressure or temperature. DFT can also misrank two forms, as r²SCAN puts rutile above anatase, and hcp Co above bcc.", "In our tests on thirteen oxides of pentavalent V, the gap in r²SCAN was from 13% narrower than the measured one to 30% wider, and more often wider."], "caution": "The crystal's structure or ground state is in some doubt; see the notes after the results.", "structure": {"origin_choice": 2, "cell": {"a": 3.535, "b": 11.564, "c": 4.222}, "sites": [["V", "4e", 0.25, 0.1018, 0.1118], ["O", "2a", 0.25, 0.25, 0.0064], ["O", "4e", 0.25, 0.1032, 0.4852], ["O", "4e", 0.25, 0.5687, 0.9962]], "relaxed_in": "r²SCAN+rVV10", "starting_structure": "a calculated one from the Materials Project"}, "values": {"sites": {"V": {"Vzz_1e21_V_per_m2": 0.94, "asymmetry": 0.1, "Vzz_axis": "at 54° to its shortest bond (to O)", "isotope": "51V", "quadrupole_coupling_size_MHz": 1.19, "highest_NQR_line_MHz": 0.254}, "O1": {"Vzz_1e21_V_per_m2": -6.26, "asymmetry": 0.05, "isotope": "17O", "quadrupole_coupling_size_MHz": 3.87, "highest_NQR_line_MHz": 1.16}, "O2": {"Vzz_1e21_V_per_m2": -0.85, "asymmetry": 0.74, "isotope": "17O", "quadrupole_coupling_size_MHz": 0.528, "highest_NQR_line_MHz": 0.146}, "O3": {"Vzz_1e21_V_per_m2": -5.33, "asymmetry": 0.72, "isotope": "17O", "quadrupole_coupling_size_MHz": 3.3, "highest_NQR_line_MHz": 0.913}}}, "measured": ["The measured quadrupole coupling of its V atoms is 0.805 MHz, for ⁵¹V, by nuclear magnetic resonance, on a single crystal (quoted by Bräuniger, Molecules, 2024).", "The measured asymmetry of the field gradient of its V atoms is 0.04, by nuclear magnetic resonance, on a single crystal (quoted by Bräuniger, Molecules, 2024)."], "ground_state": {"method": "r²SCAN+rVV10", "program": "dft", "energy_above_hull_meV_per_atom": 13, "magnetic_order": "none"}, "notes_on_the_results": {"notes": ["Among the atoms of V, Vzz lies along 2 different directions.", "By Löwdin's projections, V's d orbitals hold 3.20 electrons, and dxy + dx²−y² − (dxz + dyz)/2 − dz² is 0.00, with z along the axis of Vzz. These counts move charge from anions to cations, so they compare only between sites with like neighbours, and to about 0.03 electron. A positive imbalance makes Vzz more positive, but uneven p orbitals, which aren't counted, often outweigh it.", "The remaining notes are on the crystal's structure and ground state.", "The crystal's relaxation began in space group Pnma with 28 atoms in the primitive cell, and ended within 0.03 Å of the higher symmetry of space group Pmmn.", "The crystal lies 13 meV per atom above another structure of this formula, one from our own calculations in space group P4/n."]}, "run_times": {"this_property": ["r²SCAN+rVV10 single point with electric field gradients (14 atoms, 224 k-points): 12 s on 4 vCPUs (AMD EPYC).", "r²SCAN+rVV10 single point (14 atoms, 224 k-points): 16 s on 4 vCPUs (AMD EPYC).", "Together these used 1.9 vCPU-minutes."]}}